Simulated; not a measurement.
{"formula": "Li3PbF7", "space_group": "Cm", "property": "Bader charges", "method": {"name": "r²SCAN, with Bader's analysis of the density", "program": "our DFT code", "known_error": "In our tests on over 100 crystals, our DFT code's and VASP's mean charges of an element differed by 0.01 e in the median, and by about 0.3 e at most, in perchlorates, where our DFT code's match a calculation with all the electrons."}, "notes": ["Sites are numbered by element in the order of the structure's list, and are given only where an element's atoms differ by 0.05 e or more.", "A Bader charge is not an oxidation state: in a salt it's usually smaller, and in an alloy it also counts how the atoms share the space.", "Our own script averages the atoms' charges, and gives any maximum of the density on a bond between two like atoms of a non-metal or metalloid to those atoms.", "The values leave out spin–orbit coupling.", "The remaining notes are on the crystal's structure and ground state.", "The gap of a halide in r²SCAN is typically 25 to 35% too narrow, by our tests."], "structure": {"cell": {"a": 6.438, "b": 7.868, "c": 5.599, "beta": 117.85}, "sites": [["Li", "2a", 0, 0, 0], ["Li", "4b", 0.0919, 0.248, 0.679], ["Pb", "2a", 0.5196, 0, 0.1324], ["F", "2a", 0.164, 0, 0.7887], ["F", "2a", 0.303, 0, 0.3125], ["F", "2a", 0.6743, 0, 0.8752], ["F", "4b", 0.2358, 0.3318, 0.4449], ["F", "4b", 0.4513, 0.2486, 0.9498]], "relaxed_in": "r²SCAN", "starting_structure": "a calculated one from the Alexandria database"}, "values": {"mean_charges_e": {"Li": 0.93, "Pb": 2.51, "F": -0.75}, "charges_of_unlike_sites_e": {"F1": -0.79, "F2": -0.71, "F3": -0.75, "F4": -0.74, "F5": -0.77}, "mean_basin_volumes_Å3": {"Li": 3.2, "Pb": 12.6, "F": 14.6}}, "ground_state": {"method": "r²SCAN", "program": "our DFT code", "energy_above_hull_meV_per_atom": 71, "magnetic_order": "none"}, "run_times": {"this_property": ["Our DFT code, r²SCAN single point with Bader charges (11 atoms, 336 k-points): 32 s on 4 vCPUs (Intel Xeon)."]}}